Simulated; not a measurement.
{"formula": "NiGe3P4", "space_group": "I-42m", "property": "plasma frequency and Fermi velocity", "method": {"name": "r²SCAN", "program": "The DFT code and BoltzTraP2 26.3.1", "known_error": "In our tests on 28 metals, its plasma frequencies missed the measured ones by 13% in the median and were mostly too high, most of all in the magnets Fe and FeSn, at 1.7 and 2.6 times the measured."}, "caution": "Some of these results are doubtful; see the notes after them.", "structure": {"cell": {"a": 5.316, "c": 10.658}, "sites": [["Ni", "2a", 0, 0, 0], ["Ge", "2b", 0, 0, 0.5], ["Ge", "4d", 0, 0.5, 0.25], ["P", "8i", 0.2336, 0.2336, 0.1154]], "relaxed_in": "r²SCAN", "starting_structure": "a calculated one from the Alexandria database"}, "values": {"plasma_frequency_eV": null, "rms_fermi_velocity_1e5_m_per_s": null, "resistivity_times_mean_free_path_1e-16_ohm_m2": null}, "ground_state": {"method": "r²SCAN", "program": "dft", "energy_above_hull_meV_per_atom": 7, "magnetic_order": "none"}, "notes_on_the_results": {"notes": ["BoltzTraP2 interpolated the bands from 851 irreducible k-points. The sums over the Fermi surface are at 300 K, without spin–orbit coupling. The plasma frequency is Drude's, unscreened. All electrons are taken to have one mean free path λ, which isn't calculated. Correlations that make electrons heavier are left out. The figures below failed a check, so they are only a guide, and aren't given as values.", "The plasma frequency is 0.21 eV in the ab plane and 0.22 along c, with a root mean square of 0.22. The root-mean-square velocity is 2.36 × 10⁵ m/s. On their own k-mesh, these sums have 0.006 states per eV and atom at the Fermi level.", "The resistivity times λ is 2900 × 10⁻¹⁶ Ω m² in the ab plane and 2400 along c, with a harmonic mean of 2700. A product of over 999 isn't given as a value, since it is only rough, and the k-mesh's noise can make it far too low.", "With under 0.02 states per eV and atom at the Fermi level the sums are unsure, since the k-meshes may miss or misjudge such small pockets of carriers. The valence and conduction bands overlap by next to nothing, if at all, so the number of carriers depends strongly on the temperature.", "The remaining notes are on the crystal's structure and ground state.", "The ground state's bands, in r²SCAN, touch or overlap only slightly, and that functional can close a real gap."]}, "run_times": {"this_property": ["r²SCAN single point with band energies, 2 runs (8 atoms, 288 k-points): 19 s (bands at 50 k-points) and 35 s (bands at 153 k-points) on 4 vCPUs (AMD EPYC).", "r²SCAN single point with band energies, 5 runs (8 atoms, 288 k-points): from 13 s (bands at 320 k-points) to 29 s (bands at 851 k-points) on 16 vCPUs (AMD EPYC), summing to 88 s.", "BoltzTraP2, band interpolation and Boltzmann transport, 4 runs (8 atoms, 5 bands): from 3 s (153 irreducible k-points) to 6 s (851 irreducible k-points) on 4 vCPUs (Intel Xeon), summing to 16 s.", "Together these used 28 vCPU-minutes."]}}